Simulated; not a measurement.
{"formula": "Ca2Cu4ZnGe3", "space_group": "P-4m2", "property": "plasma frequency and Fermi velocity", "method": {"name": "r²SCAN", "program": "The DFT code and BoltzTraP2 26.3.1", "known_error": "In our tests on 28 metals, its plasma frequencies missed the measured ones by 13% in the median and were mostly too high, most of all in the magnets Fe and FeSn, at 1.7 and 2.6 times the measured."}, "notes": ["BoltzTraP2 interpolated the bands from 312 irreducible k-points. The sums over the Fermi surface are at 300 K, without spin–orbit coupling. The plasma frequency is Drude's, unscreened. All electrons are taken to have one mean free path λ, which isn't calculated. Correlations that make electrons heavier are left out."], "structure": {"cell": {"a": 4.116, "c": 10.084}, "sites": [["Ca", "2g", 0, 0.5, 0.2451], ["Cu", "1a", 0, 0, 0], ["Cu", "1b", 0.5, 0.5, 0], ["Cu", "2g", 0, 0.5, 0.6324], ["Zn", "1c", 0.5, 0.5, 0.5], ["Ge", "1d", 0, 0, 0.5], ["Ge", "2g", 0, 0.5, 0.8687]], "relaxed_in": "r²SCAN", "starting_structure": "a calculated one from the Alexandria database"}, "values": {"plasma_frequency_eV": 5.34, "rms_fermi_velocity_1e5_m_per_s": 6.97, "resistivity_times_mean_free_path_1e-16_ohm_m2": 12.8, "lowest_plasma_frequency_eV": 4.84, "highest_plasma_frequency_eV": 5.57, "resistivity_times_mean_free_path_along_best_axis_1e-16_ohm_m2": 11.4, "resistivity_times_mean_free_path_along_worst_axis_1e-16_ohm_m2": 17.3}, "ground_state": {"method": "r²SCAN", "program": "dft", "energy_above_hull_meV_per_atom": 34, "magnetic_order": "none"}, "notes_on_the_results": {"notes": ["The plasma frequency is 5.57 eV in the ab plane and 4.84 along c, with a root mean square of 5.34. On their own k-mesh, these sums have 0.38 states per eV and atom at the Fermi level.", "The resistivity times λ is 11.4 × 10⁻¹⁶ Ω m² in the ab plane and 17.3 along c, with a harmonic mean of 12.8."]}, "run_times": {"this_property": ["r²SCAN single point with band energies (10 atoms, 256 k-points, bands at 56 k-points): 26 s on 4 vCPUs (AMD EPYC).", "r²SCAN single point with band energies, 4 runs (10 atoms, 256 k-points): from 14 s (bands at 126 k-points) to 27 s (bands at 320 k-points) on 16 vCPUs (AMD EPYC), summing to 89 s.", "BoltzTraP2, band interpolation and Boltzmann transport, 3 runs (10 atoms): from 6 s (6 bands, 312 irreducible k-points) to 10 s (7 bands, 126 irreducible k-points) on 4 vCPUs (AMD EPYC), summing to 23 s.", "Together these used 27 vCPU-minutes."]}}